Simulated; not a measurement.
{"formula": "ZrNiP", "space_group": "P6_3/mmc", "property": "optical response and colour of a metal", "method": {"name": "r²SCAN", "program": "dft", "known_error": "In our tests on 21 metals, its reflectance near 633 nm missed the measured one by 4 percentage points in the median, but by 19 to 28 in copper, TiN and AuAl₂, and in an earlier test by 38 in VN."}, "notes": ["The spectrum is that of independent particles, without local fields or spin–orbit coupling. The free electrons' damping isn't calculated, but taken as 0.1 eV. The transitions between bands are smeared by 0.1 eV, and their lifetimes, which would smooth peaks and dips, are left out.", "A reflectance is a flat surface's at normal incidence, and the colour is that of its mirror reflection in daylight. They and ε are means over polarisations. The film is free-standing and has that mean ε, and the sunlight is AM1.5G. The sphere is far smaller than the wavelength, and a value for a range is a mean over photon energy. The dip is the lowest clear local minimum from 390 to 750 nm, and its place is only rough.", "The lowest plasmon is taken as the first energy at which ε₁ rises through zero with an ε₂ under 2, or under 5 if that zero is sharp. The strongest peak of energy loss can lie far higher. Over 8 eV ε₁ often grazes zero, so the plasmon can be many eV wide, and another zero could have counted. Its energy hasn't been tested against measurement."], "structure": {"cell": {"a": 3.729, "c": 7.336}, "sites": [["Zr", "2a", 0, 0, 0], ["Ni", "2c", "1/3", "2/3", 0.25], ["P", "2d", "1/3", "2/3", 0.75]], "relaxed_in": "r²SCAN", "starting_structure": "a calculated one from the Alexandria database"}, "values": {"unscreened_plasma_energy_of_free_electrons_eV": 4.2, "least_unscreened_plasma_energy_over_polarisations_eV": 3.93, "polarisation_of_plasmon_and_onset": "along c", "lowest_plasmon_eV": 17.65, "interband_onset_eV": null, "reflectance_percent": {"450 nm": 39, "550 nm": 43, "633 nm": 44, "650 nm": 44}, "permittivity_at_633_nm": {"ε1": 6.0, "ε2": 15}, "dip_in_reflectance": {"wavelength_nm": 450, "reflectance_percent": 39}, "interband_ε2": {"0.5 eV": 21, "0.75 eV": 13, "1 eV": 15, "1.25 eV": 23, "1.5 eV": 15, "2 eV": 15, "3 eV": 13, "5 eV": 12}, "colour_CIELAB": {"L*": 71, "a*": 0, "b*": 3, "C*": 3}, "sunlight_absorbed_by_an_opaque_piece_percent": 52, "daylight_through_a_10_nm_film_percent": 31, "width_of_hyperbolic_range_eV": 0.0, "absorption_of_a_small_sphere_in_water_um2_per_um3": {"400 to 700 nm": 13, "700 to 1350 nm": 7.0}, "mean_interband_ε2_from_800_to_2500_nm": 17}, "ground_state": {"method": "r²SCAN", "program": "dft", "energy_above_hull_meV_per_atom": 0, "magnetic_order": "none"}, "notes_on_the_results": {"notes": ["The free electrons' plasma energy is 4.20 eV (3.9 across c and 4.7 along c). The plasmon is given for light polarised along c, where the crystal conducts best. That polarisation's ε₁ first rises through zero at 1.05 eV, but with an ε₂ of 9.6 that is too damped to count as a plasmon. The lowest zero that is sharp, or has little loss, is the plasmon at 17.65 eV.", "Up to 8 eV, the mean ε₂ of the transitions between bands has a local peak of 23 at 1.2 eV. For light polarised along c, the ε₂ of the transitions between bands is already over 1 at 0.3 eV, the lowest energy that is looked at, so no onset is given. A clear window, in which it stays under 1 just above the plasmon, is looked for only where the plasmon lies under 5 eV.", "At 633 nm, depending on the polarisation, it reflects 42% across c and 47% along c, a contrast of 5 points.", "The absorption of a small sphere of it in water has no strong, clear peak between 0.5 and 5 eV, but rises to 37 μm² per μm³ by 5 eV. The sphere's plasmon needs ε₁ near −3.5 and a small ε₂.", "From 4.96 eV to 6.13 eV, ε₁ is negative for one polarisation and positive for another, and that is the widest of several such stretches. But to count as hyperbolic it has to be larger in size than ε₂ in both, and no such range is 0.05 eV wide. Within that stretch it comes nearest at 5.96 eV, where ε is −2.7 + 9.1i across c and 4.0 + 13i along c."]}, "run_times": {"this_property": ["r²SCAN single point with independent-particle optics (6 atoms, 864 k-points, 84 bands, k·p interpolation between the k-points): 48 s on 4 vCPUs (AMD EPYC)."]}}